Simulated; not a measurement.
{"formula": "AgGa2O2(AsO4)", "space_group": "C2/c", "property": "band gap under pressure", "method": {"name": "r²SCAN, from cells of slightly less and more volume with the shape and atoms relaxed, at 0 K", "program": "dft", "known_error": "In our tests of r²SCAN on nine mostly stiff crystals without moments, the gap's dE/d ln V was on average 1.0 eV from the measured one and its dE/dP 7 meV per GPa, though a soft crystal's error per GPa can be many times that."}, "notes": ["The remaining notes are on the crystal's structure and ground state.", "r²SCAN puts Cu's and Ag's filled d levels too high, so such a compound's gap is typically 0.8 to 1.5 eV too narrow, and can close."], "caution": "Some of these results are doubtful; see the notes after them.", "structure": {"cell": {"a": 8.933, "b": 11.287, "c": 5.834, "beta": 114.7}, "sites": [["Ag", "4e", 0, 0.1002, 0.25], ["Ga", "8f", 0.1304, 0.4233, 0.1601], ["As", "4e", 0, 0.8052, 0.25], ["O", "8f", 0.0981, 0.2683, 0.0221], ["O", "8f", 0.1216, 0.4431, 0.4711], ["O", "8f", 0.1303, 0.1008, 0.6951]], "relaxed_in": "r²SCAN", "starting_structure": "a calculated one from the Alexandria database"}, "values": {"gap_slope_with_pressure_meV_per_GPa": null, "gap_slope_with_log_volume_eV": null, "least_direct_gap_slope_with_log_volume_eV": 0.93, "hydrostatic_bulk_modulus_GPa": 88.4}, "ground_state": {"method": "r²SCAN", "program": "dft", "energy_above_hull_meV_per_atom": 70, "band_gap_eV": 1.84, "magnetic_order": "none"}, "notes_on_the_results": {"notes": ["With 2% less and more volume (steps of 0.02 in ln V), and the shape and atoms relaxed, the pressure changes by +1.81 and −1.73 GPa, which is a bulk modulus of 88.4 GPa. Each 1% of volume changes a by 0.15%, b by 0.64% and c by 0.13%, and the angles too.", "The r²SCAN gap changes by −11 meV when squeezed and by −4 meV when stretched. Those make no single slope, as the top of the valence bands moves to another k-point when squeezed. The squeezed side alone gives a dE/d ln V of 0.55 eV and the stretched side −0.21, and neither counts as a result.", "The least direct gap changes by −17 meV when squeezed and by +20 meV when stretched, so its dE/d ln V is 0.93 eV and its dE/dP is −10.5 meV per GPa.", "Its elastic constants didn't settle whether the structure is mechanically stable, and these results are for it with its symmetry kept.", "A slope of under 1 eV in the volume is within the method's error, so even its sign is unsure."]}, "run_times": {"this_property": ["r²SCAN relaxation in a fixed cell, 9 runs (20 atoms, 175 k-points): from 11 s (2 steps) to 60 s (6 steps) on 16 vCPUs, summing to 4.6 min.", "r²SCAN single point with band energies, 3 runs (20 atoms, 36 k-points): from 6 s to 25 s (both of those: bands at 62 k-points) on 16 vCPUs, summing to 41 s.", "Together these used 85 vCPU-minutes."]}}